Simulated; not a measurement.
{"formula": "MoSeS", "space_group": "P-3m1", "property": "orbital make-up of the electronic states", "method": {"name": "r²SCAN+rVV10, with Löwdin's projections of the states", "program": "our DFT code", "known_error": "In our tests on 61 crystals, our DFT code and VASP agreed within 0.05 eV on a centre and 1 point on a share nine times in ten, but another choice of orbitals often changes a share by 10 to 60% of itself, and typically moves a centre by 0.1 eV, or by 0.3 for an early metal's d and 0.7 for a metal's p."}, "notes": ["Our DFT code projects the states on free atoms' orbitals, made orthogonal by Löwdin's method, and our own script averages over energy, so counts and shares are approximate.", "A shell's centre is the mean energy of the middle 80% of its filled states, over all its element's atoms, and its marks are the means around their 10% and 90% points. Its count includes its share of the bonds, so a formally empty shell has one too.", "Energies are from the valence-band top, and states are counted down to −17 eV. A shell may have gaps between its marks, so its centre is a mean and needn't be a level. Weight in a distant band can pull a mark far out, and the centre too.", "The shares of the highest filled and the lowest empty state are means over any states that are degenerate with them. Those within 0.3 eV can differ, since a flatter band nearby can outweigh that state.", "The rest of the states lies in shells that aren't named, such as most elements' outer s, or in no orbital, as between the atoms. Most metals' empty p shells aren't projected on, so their neighbours' counts and shares take in part of that weight.", "These states are calculated without spin–orbit coupling, which would split Se 4p."], "caution": "The crystal's structure or ground state is in some doubt; see the notes after the results.", "values": {"filled_shells": {"Mo 4d": {"electrons_per_atom": 5.2, "centre_eV": -3.49, "lower_mark_eV": null, "upper_mark_eV": -1.1}, "Se 4p": {"electrons_per_atom": 4.2, "centre_eV": -3.88, "lower_mark_eV": -6.2, "upper_mark_eV": -1.8}, "S 3p": {"electrons_per_atom": 4.3, "centre_eV": -3.92, "lower_mark_eV": -6.1, "upper_mark_eV": -1.6}}, "shares_within_0.3_eV_of_the_valence_band_top_percent": {"Mo 4d": 51, "S 3p": 42, "Se 4p": 1, "the rest": 5}, "shares_within_0.3_eV_of_the_conduction_band_bottom_percent": {"Mo 4d": 65, "Se 4p": 19, "S 3p": 9, "the rest": 7}, "shares_of_the_highest_filled_state_percent": {"Mo 4d": 55, "S 3p": 37, "Se 4p": 2, "the rest": 6}, "shares_of_the_lowest_empty_state_percent": {"Mo 4d": 57, "Se 4p": 23, "S 3p": 12, "the rest": 7}}, "structure": {"cell": {"a": 3.241, "c": 12.871}, "sites": [["Mo", "2c", 0, 0, 0.2375], ["Se", "2d", "1/3", "2/3", 0.3688], ["S", "2d", "1/3", "2/3", 0.1193]], "relaxed_in": "r²SCAN+rVV10", "starting_structure": "a calculated one from the Materials Project"}, "ground_state": {"method": "r²SCAN+rVV10", "program": "our DFT code", "energy_above_hull_meV_per_atom": 16, "magnetic_order": "none"}, "notes_on_the_results": {"notes": ["Part of Mo 4d lies far down, among the s bands, which pull its lower mark down to −8.4 eV, so that isn't given as a value.", "The remaining notes are on the crystal's structure and ground state.", "At its size, the gap in r²SCAN+rVV10 is typically 20 to 40% too narrow, by our tests, and can be under half the real one."]}, "run_times": {"this_property": ["Our DFT code, r²SCAN+rVV10 single point with density of states (6 atoms, 300 k-points, 2,000-point k-mesh for the density of states): 8 s on 16 vCPUs (AMD EPYC)."]}}